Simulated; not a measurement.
{"subject": "cubic ZnS with Al on 3.12% of the Zn sites (8.0×10²⁰ cm⁻³)", "series": ["Dopants on 3.12% of the Zn sites of cubic ZnS (8.0×10²⁰ cm⁻³)", "Al on Zn in cubic ZnS"], "host": {"name": "cubic ZnS", "space_group": "F-43m", "conventional_vectors_ang": {"a": [5.39, 0.0, 0.0], "b": [0.0, 5.39, 0.0], "c": [0.0, 0.0, 5.39]}, "about": "Its lattice was relaxed beforehand in our DFT code, with r²SCAN.", "conduction_edge_at": "Γ", "valence_edge_at": "Γ"}, "cell": {"about": "One neutral dopant in a periodic cell with the undoped lattice, so the dopants form an ordered array, all of them substitutional, with no pairs, clusters or compensating defects. It doesn't show whether so much can be dissolved, or how much of it would be active in a real sample. In particular, one neutral dopant can't form a negative DX centre by taking another's electron.", "formula": "Zn31S32Al", "nearest_dopants_apart_ang": 10.8, "vectors_ang": [[10.78, 0.0, 0.0], [0.0, 10.78, 0.0], [0.0, 0.0, 10.78]]}, "structure": {"method": "r²SCAN in VASP 6.6.1 (our patched build), on a k-mesh of 3×3×3, through Γ, with our own optimiser. PBEsol first relaxed 6 starts with no symmetry in a cell of 64 atoms: the dopant on its site, with its neighbours moved out or in, with a bond broken in either of two ways, and shaken. r²SCAN then relaxed the lowest few there, each with the symmetry that it nearly had, and the best once more with no symmetry and a bond stretched. A form with less symmetry is taken only if it's lower by about 0.03 eV. In r²SCAN, a dopant whose valence differs from the replaced atom's began with a moment, and unless one is given lost it, or was lower without it. A hybrid's own relaxation, which wasn't run, might trap a carrier that this leaves free.", "site": "Zn site, beside 4 S", "point_group": "-43m", "keeps_the_site's_symmetry": true, "dopant's_move_ang": 0.0, "bonds_ang": ["S 2.277", "S 2.277", "S 2.277", "S 2.277"], "the_replaced_atom's_bonds_ang": ["S 2.334", "S 2.334", "S 2.334", "S 2.334"], "atoms_near_the_dopant_ang": ["Al 0.000 0.000 0.000", "S -1.315 -1.315 1.315", "S -1.315 1.315 -1.315", "S 1.315 -1.315 -1.315", "S 1.315 1.315 1.315", "Zn -0.028 2.711 2.711", "Zn 0.028 2.711 -2.711", "Zn 0.028 -2.711 2.711", "Zn -0.028 -2.711 -2.711", "Zn 2.711 -0.028 2.711", "Zn 2.711 0.028 -2.711", "Zn 2.711 2.711 -0.028", "Zn 2.711 -2.711 0.028", "Zn -2.711 0.028 2.711", "Zn -2.711 -0.028 -2.711", "Zn -2.711 2.711 0.028", "Zn -2.711 -2.711 -0.028"]}, "lattice_strain": {"method": "r²SCAN in VASP 6.6.1 (our patched build): the doped cell's stress, less the undoped cell's and corrected for the plane waves' cutoff and the forces left on its atoms, over the host's stiffness. This is the strain that would free the cell, to first order, averaged over the dopant's orientations. It includes the free carriers' own effect. The bands below are at the undoped lattice, and the gap's further change is the undoped host's under this strain, in r²SCAN.", "known_error": "Against measured lattices, for 17 dopants in Si, Ge, diamond, GaAs, GaSb and two oxides, the median error in the strain over the dopants' density was 0.25 Å³, or 9%, with every sign right, which passed our check. In those oxides, Nb's in SrTiO₃ was 1% too large, and Sn's in In₂O₃ 37% too small. It has no layered host. ", "mean_linear_strain_percent": 0.267, "linear_strain_over_the_dopants'_density_ang3": 3.35, "gap's_further_change_eV": -0.037}, "bands": {"method": "Each method is a self-consistent run in VASP 6.6.1 (our patched build) on the structure above, with a Gaussian smearing of 0.08 eV and no spin–orbit coupling. Our own script unfolds its orbitals by projecting them on the host's Bloch states. A doped cell's band edge is where most of the weight of the host's edge state has gone, so the dopant's own states may lie in the gap beyond it. Where the dopant splits degenerate states, an edge or valley is the mean of those that fold onto one k-point of the cell. Changes are from the same cell with no dopant, and an edge's own shift is against the mean potential at the cores of the host's atoms beyond the dopant's neighbours. A share on an atom is that of the weight within all the atoms' spheres. Carriers count as free where over half of their orbital (or 35%, if that gives a whole number of them) lies on the host's few states nearest the edge, or nearly all on its nearest dozen, and the edge itself holds some. Two filled orbitals that share one such state evenly count as one. The plane waves reach 430 eV, with the PAW files Al_GW, S_GW and Zn_GW. The undoped host's Fermi surface for that many carriers comes from fine k-meshes of its primitive cell, in the same method, at 0 K, and gives the rigid bands' values. The unfolded band's shift and slope at 4 pairs of k-points then give the values with the dopant, and those with the same carriers in a uniform background in its place. Those points lie away from the array's Bragg planes, on HSE06's surface for the nearest of 0.5, 1, 2 or 3 carriers in the cell. An ordered array also slows an orbital just by mixing in the host's states that it folds nearby, as a random alloy wouldn't. So the slope is divided by that which the same mixture of up to 14 of the nearest would have in the rigid bands. The Fermi level and the edges keep the array's repulsion between those states, except among nearly level ones, whose mean is taken. The optical mass is ne²/ε₀ωp², with ωp unscreened, so a measured plasma edge lies lower by about √ε∞. It has no enhancement by phonons. None of these functionals has the carriers' dynamical screening, which narrows a real doped crystal's gap, and only the hybrid has part of their exchange. The absorption edge is the lowest vertical transition that the carriers don't block, whether or not it's allowed, with no excitons or band tails. The band that holds no carriers is taken to shift as its edge does. The array folds host states near the conduction edge onto each other, and the dopant's self-consistent potential mixes them. The scattering potential is the root-mean-square matrix element between those that first become nearly level, about 1.17 eV from the edge and 0.58 Å⁻¹ apart, times the cell's volume. Where a second band is nearly level at the same wavevector, the mean includes the element with it too, which may be zero by symmetry. In the Born approximation the rate of scattering between them goes as its square. It isn't a mobility, and says nothing of scattering between other states. It's left out where the dopant mixes them strongly with further levels.", "known_error": "The masses missed our check against measured plasma energies: for 10 pairs of host and dopant, HSE06's median error was 32%, and the meta-GGAs' 19 to 34%. In HSE06, Mo in In₂O₃ got no mass, and counts as a miss. P in Ge was within 1%, Sn in In₂O₃ about 10% too light, C in GaAs 45% too heavy, and Nb in SrTiO₃ 65% too light. Two labs' masses for Al in ZnO themselves differ by a factor of 1.8. The rise of the absorption edge, or of the Fermi level over the valence edge, missed our check: for 10 donors in oxides and GaN, HSE06's was always above the measured one, by a median of 0.24 eV, or 82%, and the meta-GGAs' by 0.23 to 0.29 eV. It had the right order in 39 of the 41 pairs of one lab's samples that differ by over 0.05 eV. The gap's narrowing by carriers missed our check: for Si in β-Ga₂O₃ and Zn in GaAs, HSE06 gave only about 12% of that inferred from measurements, and the meta-GGAs about 5%. In our tests on F in ZnO and Al in Si, a cutoff of 620 eV with finer grids moved the meta-GGAs' change of gap, Fermi level and mass by at most 1%. For Al in 54 atoms of Si, a finer k-mesh moved HSE06's by 3%, 1% and under 1%. The array's shape matters. For 147 dopants in two shapes of cell, scaled to one concentration, r²SCAN's change of gap differed by a median of 0.012 eV (28% of it), and for one in ten by over 0.04 eV, or more than its own size. Between two shapes of cell, for 120 donors and acceptors in r²SCAN, the dopant's effect on the Fermi level differed by a median of 0.006 eV (2% of its depth), and for one in ten by over 0.04 eV (9%). Its effect on the mass differed by under 4% of the mass for nine in ten. ", "HSE06, a screened hybrid": {"k_mesh": "2×2×2, shifted off Γ", "spin": "It was run without spin.", "outcome": "Each dopant gives 1 free electron to the host's conduction band, or 8.0×10²⁰ cm⁻³.", "undoped_gap_eV": 3.357, "gap_change_eV": -0.074, "conduction_edge": {"shift_eV": -0.145, "weight_kept_percent": 99, "on_the_dopant_percent": 1.7}, "valence_edge": {"shift_eV": -0.071, "weight_kept_percent": 97, "on_the_dopant_percent": 0.1}, "free_electrons": {"with_the_dopant": {"fermi_level_above_the_conduction_edge_eV": 1.048, "fermi_level_above_the_valence_edge_eV": 4.331, "absorption_edge's_rise_eV": 1.072, "optical_mass_in_electron_masses": 0.422, "unscreened_plasma_energy_eV": 1.61}, "undoped_in_a_uniform_background": {"gap_change_eV": -0.094, "fermi_level_above_the_conduction_edge_eV": 1.058, "absorption_edge's_rise_eV": 1.062, "optical_mass_in_electron_masses": 0.417, "unscreened_plasma_energy_eV": 1.62}, "undoped_with_rigid_bands": {"fermi_level_above_the_conduction_edge_eV": 1.032, "absorption_edge's_rise_eV": 1.13, "optical_mass_in_electron_masses": 0.427, "unscreened_plasma_energy_eV": 1.61, "states_at_the_fermi_level_per_eV_cm3": 2.6e+21}}, "band_at_the_fermi_surface": {"slope_over_the_undoped_band's": 1.01, "at_each_pair_of_k_points": [1.01, 1.01, 1.01, 1.01], "with_only_the_seven_nearest_put_down_to_the_array": 1.01, "with_the_array's_own_slowing": 1.0, "weight_kept_percent": 98, "on_the_dopant_percent": 2.5, "mostly_in_its_shell": "s", "on_the_replaced_atom_when_undoped_percent": 1.3}, "scattering_potential_for_electrons_eV_ang3": 21.0, "notes": ["The dopant's effect on the Fermi level's depth is uncertain, as another method's note shows."]}, "r²SCAN, a meta-GGA": {"k_mesh": "6×6×6, shifted off Γ", "spin": "It was run without spin.", "outcome": "Each dopant gives 1 free electron to the host's conduction band, or 8.0×10²⁰ cm⁻³.", "undoped_gap_eV": 2.704, "gap_change_eV": 0.008, "conduction_edge": {"shift_eV": -0.06, "weight_kept_percent": 100, "on_the_dopant_percent": 1.5}, "valence_edge": {"shift_eV": -0.068, "weight_kept_percent": 97, "on_the_dopant_percent": 0.1}, "free_electrons": {"with_the_dopant": {"fermi_level_above_the_conduction_edge_eV": 1.004, "fermi_level_above_the_valence_edge_eV": 3.716, "absorption_edge's_rise_eV": 1.109, "optical_mass_in_electron_masses": 0.458, "unscreened_plasma_energy_eV": 1.55}, "undoped_in_a_uniform_background": {"gap_change_eV": -0.018, "fermi_level_above_the_conduction_edge_eV": 1.013, "absorption_edge's_rise_eV": 1.092, "optical_mass_in_electron_masses": 0.453, "unscreened_plasma_energy_eV": 1.56}, "undoped_with_rigid_bands": {"fermi_level_above_the_conduction_edge_eV": 1.01, "absorption_edge's_rise_eV": 1.107, "optical_mass_in_electron_masses": 0.454, "unscreened_plasma_energy_eV": 1.56, "states_at_the_fermi_level_per_eV_cm3": 2.2e+21}, "rigid_bands'_change_with_spin_orbit_coupling": {"fermi_level's_depth_eV": -0.001, "optical_mass_percent": 0}}, "band_at_the_fermi_surface": {"slope_over_the_undoped_band's": 0.99, "at_each_pair_of_k_points": [0.98, 0.99, 0.99, 0.99], "with_only_the_seven_nearest_put_down_to_the_array": 0.99, "with_the_array's_own_slowing": 0.98, "weight_kept_percent": 98, "on_the_dopant_percent": 2.1, "mostly_in_its_shell": "s", "on_the_replaced_atom_when_undoped_percent": 1.4}, "scattering_potential_for_electrons_eV_ang3": 15.0, "notes": ["The dopant's effect on the Fermi level's depth is uncertain, as another method's note shows."]}, "TASK, a meta-GGA made for band gaps": {"k_mesh": "6×6×6, shifted off Γ", "spin": "It was run without spin.", "outcome": "Each dopant gives 1 free electron to the host's conduction band, or 8.0×10²⁰ cm⁻³.", "undoped_gap_eV": 3.821, "gap_change_eV": -0.012, "conduction_edge": {"shift_eV": -0.084, "weight_kept_percent": 100, "on_the_dopant_percent": 1.2}, "valence_edge": {"shift_eV": -0.072, "weight_kept_percent": 97, "on_the_dopant_percent": 0.1}, "free_electrons": {"with_the_dopant": {"fermi_level_above_the_conduction_edge_eV": 0.857, "fermi_level_above_the_valence_edge_eV": 4.665, "absorption_edge's_rise_eV": 0.941, "optical_mass_in_electron_masses": 0.492, "unscreened_plasma_energy_eV": 1.5}, "undoped_in_a_uniform_background": {"gap_change_eV": -0.052, "fermi_level_above_the_conduction_edge_eV": 0.868, "absorption_edge's_rise_eV": 0.913, "optical_mass_in_electron_masses": 0.482, "unscreened_plasma_energy_eV": 1.51}, "undoped_with_rigid_bands": {"fermi_level_above_the_conduction_edge_eV": 0.859, "absorption_edge's_rise_eV": 0.955, "optical_mass_in_electron_masses": 0.487, "unscreened_plasma_energy_eV": 1.5, "states_at_the_fermi_level_per_eV_cm3": 4.5e+21}}, "band_at_the_fermi_surface": {"slope_over_the_undoped_band's": 0.99, "at_each_pair_of_k_points": [0.97, 0.99, 0.99, 0.99], "with_only_the_seven_nearest_put_down_to_the_array": 0.98, "with_the_array's_own_slowing": 0.97, "weight_kept_percent": 97, "on_the_dopant_percent": 1.8, "mostly_in_its_shell": "s", "on_the_replaced_atom_when_undoped_percent": 1.4}, "scattering_potential_for_electrons_eV_ang3": 18.0, "notes": ["The dopant's effect on the Fermi level's depth is uncertain. Against the uniform background it's -0.01 eV by the sampled k-points, but -0.07 eV by the two cells' own k-meshes, of a depth of 0.86 eV."]}, "LAK, a meta-GGA made for gaps and bonding": {"k_mesh": "6×6×6, shifted off Γ", "spin": "It was run without spin.", "outcome": "Each dopant gives 1 free electron to the host's conduction band, or 8.0×10²⁰ cm⁻³.", "undoped_gap_eV": 3.193, "gap_change_eV": 0.017, "conduction_edge": {"shift_eV": -0.052, "weight_kept_percent": 99, "on_the_dopant_percent": 1.8}, "valence_edge": {"shift_eV": -0.069, "weight_kept_percent": 97, "on_the_dopant_percent": 0.1}, "free_electrons": {"with_the_dopant": {"fermi_level_above_the_conduction_edge_eV": 0.913, "fermi_level_above_the_valence_edge_eV": 4.122, "absorption_edge's_rise_eV": 1.023, "optical_mass_in_electron_masses": 0.469, "unscreened_plasma_energy_eV": 1.53}, "undoped_in_a_uniform_background": {"gap_change_eV": -0.001, "fermi_level_above_the_conduction_edge_eV": 0.922, "absorption_edge's_rise_eV": 1.014, "optical_mass_in_electron_masses": 0.461, "unscreened_plasma_energy_eV": 1.54}, "undoped_with_rigid_bands": {"fermi_level_above_the_conduction_edge_eV": 0.923, "absorption_edge's_rise_eV": 1.016, "optical_mass_in_electron_masses": 0.461, "unscreened_plasma_energy_eV": 1.55, "states_at_the_fermi_level_per_eV_cm3": 3.3e+21}}, "band_at_the_fermi_surface": {"slope_over_the_undoped_band's": 0.98, "at_each_pair_of_k_points": [0.97, 0.98, 0.98, 0.98], "with_only_the_seven_nearest_put_down_to_the_array": 0.98, "with_the_array's_own_slowing": 0.97, "weight_kept_percent": 98, "on_the_dopant_percent": 2.8, "mostly_in_its_shell": "s", "on_the_replaced_atom_when_undoped_percent": 1.4}, "scattering_potential_for_electrons_eV_ang3": 17.0, "notes": ["The dopant's effect on the Fermi level's depth is uncertain. Against the uniform background it's -0.01 eV by the sampled k-points, but -0.05 eV by the two cells' own k-meshes, of a depth of 0.91 eV."]}, "agreement": "The methods agree on the number of free carriers. At the undoped lattice the gap narrows in HSE06 and TASK, and changes by no more than 0.01 eV in r²SCAN, and widens in LAK. Against the rigid bands', the optical mass changes by no more than 8% in HSE06, r²SCAN, TASK and LAK."}, "run_times": ["PBEsol relaxation of a doped cell in VASP, 6 runs (64 atoms): 271 to 1,250 s each on 8 vCPUs (AMD EPYC).", "r²SCAN relaxation of a doped cell in VASP, 2 runs (64 atoms): 914 to 4,850 s each on 32 vCPUs (AMD EPYC, Intel Xeon).", "r²SCAN bands of the doped cell in VASP (64 atoms): 924 s on 32 vCPUs (AMD EPYC).", "r²SCAN stress of the doped cell in VASP (64 atoms): 1,170 s on 32 vCPUs (AMD EPYC).", "r²SCAN stress of the undoped cell in VASP (64 atoms): 1,109 s on 32 vCPUs (AMD EPYC).", "r²SCAN bands of the undoped cell in VASP (64 atoms): 916 s on 32 vCPUs (Intel Xeon).", "r²SCAN bands of the undoped cell with carriers in a uniform background in VASP (64 atoms): 1,015 s on 32 vCPUs (Intel Xeon).", "TASK bands of the doped cell in VASP (64 atoms): 1,104 s on 32 vCPUs (AMD EPYC).", "TASK bands of the undoped cell in VASP (64 atoms): 872 s on 32 vCPUs (AMD EPYC).", "TASK bands of the undoped cell with carriers in a uniform background in VASP (64 atoms): 1,147 s on 32 vCPUs (AMD EPYC).", "LAK bands of the doped cell in VASP (64 atoms): 718 s on 32 vCPUs (AMD EPYC).", "LAK bands of the undoped cell in VASP (64 atoms): 1,068 s on 32 vCPUs (AMD EPYC).", "LAK bands of the undoped cell with carriers in a uniform background in VASP (64 atoms): 1,001 s on 32 vCPUs (Intel Xeon).", "HSE06 bands of the doped cell in VASP (64 atoms): 4,966 s on 32 vCPUs (Intel Xeon).", "HSE06 bands of the undoped cell in VASP (64 atoms): 5,537 s on 32 vCPUs (AMD EPYC).", "HSE06 bands of the undoped cell with carriers in a uniform background in VASP (64 atoms): 4,651 s on 32 vCPUs (AMD EPYC)."]}